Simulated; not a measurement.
{"formula": "SnGeVO6", "space_group": "P4_2nm", "property": "lattice thermal conductivity", "of": {"temperature_K": 300}, "method": {"name": "the phonons' Boltzmann equation with three-phonon, four-phonon and isotope scattering but none by spins, and wave-like tunnelling between branches, on forces from r²SCAN+U", "program": "The DFT code, phono3py 4.13 and FourPhonon 1.3, with our own scripts for the force constants", "known_error": "In our test of r²SCAN near 300 K on 44 crystals that are bonded in three dimensions, it lay typically 13% above single crystals' measured values and 50% above polycrystals', and one in ten was off by a factor of 2. None of those was a metal or a magnet, or held hydrogen."}, "notes": ["Sn and Ge are ordered here on sites with like surroundings, over which a real sample may mix them at random. The conductivity is the ordered model's. Scattering by disorder is left out, so the disordered alloy's may be several times lower, above all where it mixes unlike masses.", "The conductivity is a mean over directions, for the perfect lattice as it is at 0 K, whether or not that survives to this temperature.", "The force constants were fitted to the forces in 78 randomly displaced supercells, with Born charges found by perturbation theory with PBEsol+U, on the crystal as relaxed in that, with a U of 2.4 eV on V.", "The forces are those of the antiferromagnetic state that was calculated, at 0 K. Heat that the spins carry is left out, and so is their scattering of phonons. That scattering would lower the lattice's part, above all where the spins are disordered. In our test at 300 K, MnF₂, MnO and MnTe, and NiO and Fe₂O₃ with a U, came out at 0.7 to 1.4 times their measured conductivities, but Cr₂O₃ at 3.4 times.", "The strongest bonds set the cubic forces' share, which says little of a loosely held atom.", "The carriers' medians are weighted by the heat that each mode carries, and that of the free path needn't be the product of the other two. These medians follow whichever modes still carry the heat, so more scattering can raise them.", "Branches are counted from the lowest at each wavevector.", "The phonons' mesh has 405 wavevectors, and a listed mode's share of the heat is that of all its equivalent wavevectors together. The modes nearest Γ also stand for the longer waves that the mesh misses, so their shares, and those of the lowest frequencies, depend on the mesh.", "Tunnelling between branches is in the conductivity, and is left out of the shares of the heat and of the medians.", "The heat capacity and the diffusivity too are the vibrations' alone.", "Wavevectors q are in the reciprocal axes of the conventional cell.", "The values leave out spin–orbit coupling.", "The remaining notes are on the crystal's structure and ground state.", "r²SCAN+U can choose the wrong magnetic order, or give one to a crystal that really has none.", "A U can give moments to a compound with one d electron that really has none, as it does the metal SrVO₃, and VO₂, whose ions really pair."], "structure": {"cell": {"a": 4.534, "c": 9.077}, "sites": [["Sn", "2a", 0, 0, 0], ["Ge", "2a", 0, 0, 0.3342], ["V", "2a", 0, 0, 0.6663], ["O", "4c", 0.1835, 0.1835, 0.4981], ["O", "4c", 0.2012, 0.2012, 0.178], ["O", "4c", 0.2051, 0.2051, 0.8273]], "relaxed_in": "r²SCAN+U (U = 1 eV on V)", "starting_structure": "a calculated one from the Alexandria database"}, "values": {"conductivity_W_per_m_K": 16, "conductivity_by_axis_W_per_m_K": {"a": 15, "b": 15, "c": 18}, "isotopically_pure_conductivity_W_per_m_K": 16, "conductivity_in_100_nm_grains_W_per_m_K": 9.5, "conductivity_by_axis_within_one_100_nm_grain_W_per_m_K": {"a": 9.4, "b": 9.4, "c": 9.7}, "frequency_below_which_heat_is_carried_in_100_nm_grains_cm-1": {"50%": 123, "90%": 289}, "percent_of_heat_by_the_lowest_three_branches_in_100_nm_grains": 53, "lattice_thermal_diffusivity_mm2_per_s": 5.6, "isochoric_heat_capacity_MJ_per_m3_K": 2.86, "heat_carriers": {"median_free_path_nm": 59, "median_speed_km_per_s": 4.1, "median_lifetime_ps": 11, "percent_of_heat_capacity_that_carries_half_the_heat": 0.86}, "frequency_below_which_heat_is_carried_cm-1": {"50%": 90, "90%": 243}, "percent_of_heat_by_frequency_cm-1": {"0 to 50": 17, "50 to 100": 38, "100 to 150": 23, "150 to 200": 9, "200 to 250": 4, "250 to 300": 4, "300 to 350": 2, "over 350": 3}, "percent_of_heat_by_branch": {"1": 29, "2": 19, "3": 21, "4": 4, "5": 6, "6": 2, "7 to 54": 18}, "modes_that_carry_the_most_heat": [{"branch": 3, "at": "q = (1/9, 0, 1/5)", "equivalent_wavevectors": 8, "frequency_cm-1": 90, "speed_km_per_s": 7.9, "lifetime_ps": 20, "percent_of_heat": 5.6}, {"branch": 3, "at": "q = (0, 0, 1/5)", "equivalent_wavevectors": 2, "frequency_cm-1": 66, "speed_km_per_s": 8.8, "lifetime_ps": 61, "percent_of_heat": 5.5}, {"branch": 1, "at": "q = (1/9, 0, 0)", "equivalent_wavevectors": 4, "frequency_cm-1": 37, "speed_km_per_s": 4.5, "lifetime_ps": 90, "percent_of_heat": 4.9}, {"branch": 3, "at": "q = (1/9, 0, 0)", "equivalent_wavevectors": 4, "frequency_cm-1": 59, "speed_km_per_s": 7.1, "lifetime_ps": 27, "percent_of_heat": 3.7}, {"branch": 1, "at": "q = (1/9, 0, 1/5)", "equivalent_wavevectors": 8, "frequency_cm-1": 46, "speed_km_per_s": 4.1, "lifetime_ps": 40, "percent_of_heat": 3.0}, {"branch": 1, "at": "q = (0, 0, 1/5)", "equivalent_wavevectors": 2, "frequency_cm-1": 33, "speed_km_per_s": 4.4, "lifetime_ps": 110, "percent_of_heat": 2.5}, {"branch": 2, "at": "q = (0, 0, 1/5)", "equivalent_wavevectors": 2, "frequency_cm-1": 33, "speed_km_per_s": 4.4, "lifetime_ps": 110, "percent_of_heat": 2.5}, {"branch": 2, "at": "q = (1/9, 0, 1/5)", "equivalent_wavevectors": 8, "frequency_cm-1": 59, "speed_km_per_s": 5.3, "lifetime_ps": 17, "percent_of_heat": 2.2}], "heat_capacity_weighted_anharmonic_linewidth_percent_of_frequency": 1.3, "cubic_forces_at_classical_thermal_displacements_percent_of_harmonic": 12, "four_phonon_percent_of_heat_carrying_phonons_scattering": 3, "tunnelling_percent_of_conductivity": 3}, "ground_state": {"method": "r²SCAN+U", "program": "dft", "energy_above_hull_meV_per_atom": 24, "magnetic_order": "antiferromagnetic"}, "notes_on_the_results": {"notes": ["The conductivity would be 3% higher without four-phonon scattering, and 1% higher in the relaxation-time approximation.", "Our own correction for the longest sound waves, which phono3py's mesh samples poorly, gives 15% of the conductivity.", "The grains' walls are taken to scatter every phonon. The conductivity in grains includes 0.54 W/(m K) of tunnelling, which was calculated again with the walls' scattering added to the modes' widths. The values by axis within one grain include tunnelling.", "Tunnelling isn't calculated again for the mean values without four-phonon scattering and with one isotope of each element, but is held at 0.54 W/(m K).", "By the fitted force constants, the lowest optical mode at Γ is 123 cm⁻¹, moving the atoms mostly perpendicular to c, with 79% of its kinetic energy on Sn; and the lowest mode of the waves that double the cell, at Z, is 76 cm⁻¹, moving the atoms mostly perpendicular to c, with 46% of its kinetic energy on Sn, 20% on O, 19% on Ge and 14% on V. A mode can be low because its atoms are heavy, so these shares needn't show which atom is held most loosely.", "A separate calculation of its harmonic spectrum, by frozen waves, found no imaginary mode at its own wavevectors."]}, "run_times": {"this_property": ["Drawing of randomly displaced supercells: 3 s on 4 vCPUs (Intel Xeon).", "r²SCAN+U single point, 82 runs (spin-polarised): from 20 s (54 atoms, 12 k-points) to 2.4 min (90 atoms, 3×3×3 k-mesh) on 16 vCPUs (AMD EPYC), summing to 57 min.", "PBEsol+U single point, 5 runs (18 atoms, spin-polarised): from 12 s (32 k-points, light settings) to 32 s (192 k-points) on 4 vCPUs (AMD EPYC), summing to 96 s.", "PBEsol+U search for the lowest filling of the orbitals, 2 runs (18 atoms, 16 k-points, spin-polarised, light settings): 8 to 16 s each on 4 vCPUs (AMD EPYC).", "PBEsol+U relaxation (18 atoms, 75 k-points, spin-polarised, 6 steps): 16 s on 16 vCPUs (AMD EPYC).", "PBEsol+U single point with band energies, 3 runs (18 atoms, 192 k-points, spin-polarised): from 18 s (bands at 40 k-points) to 22 s (bands at 88 k-points) on 16 vCPUs (AMD EPYC), summing to 61 s.", "PBEsol+U DFPT permittivity and Born charges with their ground state (18 atoms, 72 k-points, further k-points of its own for the field's response, spin-polarised): 43 s on 16 vCPUs (AMD EPYC).", "phono3py and FourPhonon, phonon Boltzmann transport with three-phonon scattering and randomly sampled four-phonon processes, after a fit of force constants to given forces (18 atoms, 405 three-phonon q-points): 3.1 min on 16 vCPUs (AMD EPYC).", "Together these used 17 vCPU-hours."]}}